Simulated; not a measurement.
{"formula": "RbSn2(PO4)3", "space_group": "R-3", "property": "Bader charges", "method": {"name": "r²SCAN, with Bader's analysis of the density", "program": "our DFT code", "known_error": "In our tests on over 100 crystals, our DFT code's and VASP's mean charges of an element differed by 0.01 e in the median, and by about 0.3 e at most, in perchlorates, where our DFT code's match a calculation with all the electrons."}, "notes": ["A Bader charge is not an oxidation state: in a salt it's usually smaller, and in an alloy it also counts how the atoms share the space.", "Our own script averages the atoms' charges, and gives any maximum of the density on a bond between two like atoms of a non-metal or metalloid to those atoms.", "The values leave out spin–orbit coupling.", "The remaining notes are on the crystal's structure and ground state.", "The gap in r²SCAN is typically 20 to 30% too narrow, by our tests."], "values": {"mean_charges_e": {"Rb": 0.9, "Sn": 2.77, "P": 3.91, "O": -1.51}, "mean_basin_volumes_Å3": {"Rb": 24.4, "Sn": 9.5, "P": 2.7, "O": 15.8}}, "structure": {"cell": {"a": 8.332, "c": 24.115}, "sites": [["Rb", "3a", 0, 0, 0], ["Rb", "3b", 0, 0, 0.5], ["Sn", "6c", 0, 0, 0.1493], ["Sn", "6c", 0, 0, 0.3443], ["P", "18f", 0.0017, 0.2894, 0.2505], ["O", "18f", 0.0299, 0.8265, 0.0955], ["O", "18f", 0.0392, 0.2174, 0.1965], ["O", "18f", 0.0743, 0.8557, 0.3964], ["O", "18f", 0.0896, 0.8593, 0.7042]], "relaxed_in": "r²SCAN", "starting_structure": "a measured one from the Crystallography Open Database"}, "ground_state": {"method": "r²SCAN", "program": "our DFT code", "energy_above_hull_meV_per_atom": 0, "magnetic_order": "none"}, "run_times": {"this_property": ["Our DFT code, r²SCAN single point with Bader charges (36 atoms, 98 k-points): 20 s on 16 vCPUs (AMD EPYC)."]}}